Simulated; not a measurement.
{"formula": "C10H20CdN10O10", "space_group": "P-1", "property": "spin–orbit splittings at the band edges", "method": {"name": "r²SCAN with spin–orbit coupling", "program": "dft", "known_error": "In our tests on 11 semiconductors with no atom heavier than tellurium, r²SCAN's split-off energies were typically 5% under the measured ones (in Carrier and Wei, arXiv:cond-mat/0403409), while its gaps are usually too narrow, and its spin splittings have had only one test against measurement (Sakano et al., arXiv:1205.3005)."}, "notes": ["The bands, and so the gap, were made self-consistent with spin–orbit coupling, with no atom moved.", "The crystal has an inversion, which with time reversal keeps every level twofold, so no band's spins are split.", "Coordinates of k are in the reciprocal axes of the conventional cell.", "The remaining notes are on the crystal's structure and ground state.", "In a crystal of molecules, the gap in r²SCAN+rVV10 was typically 35 to 45% narrower than by G₀W₀ in our tests."], "values": {"r²SCAN_gap_without_the_coupling_eV": 3.58, "r²SCAN_gap_with_the_coupling_eV": 3.58, "valence_top_at": "near k = (0.5, 0.25, 0.42)", "conduction_bottom_at": "Γ", "valence_spin_splitting_meV": 0, "valence_spin_splitting_coefficient_α_eV_Å": 0, "conduction_spin_splitting_meV": 0, "conduction_spin_splitting_coefficient_α_eV_Å": 0}, "structure": {"cell": {"a": 6.579, "b": 8.61, "c": 8.963, "alpha": 87.28, "beta": 66.52, "gamma": 88.93}, "sites": [["Cd", "1a", 0, 0, 0], ["C", "2i", 0.2324, 0.6383, 0.4889], ["C", "2i", 0.2448, 0.4798, 0.5208], ["C", "2i", 0.3172, 0.7032, 0.3265], ["C", "2i", 0.3406, 0.2097, 0.4357], ["C", "2i", 0.4101, 0.4318, 0.2415], ["O", "2i", 0.0351, 0.9994, 0.7367], ["O", "2i", 0.1028, 0.2582, 0.957], ["O", "2i", 0.3209, 0.8422, 0.2836], ["O", "2i", 0.3627, 0.949, 0.918], ["O", "2i", 0.4835, 0.3442, 0.1265], ["N", "2i", 0.0889, 0.5915, 0.7471], ["N", "2i", 0.1329, 0.7041, 0.6347], ["N", "2i", 0.1555, 0.4512, 0.6818], ["N", "2i", 0.3357, 0.3765, 0.3999], ["N", "2i", 0.4011, 0.5899, 0.2132], ["H", "2i", 0.0375, 0.3273, 0.0485], ["H", "2i", 0.0636, 0.894, 0.692], ["H", "2i", 0.0932, 0.9557, 0.2778], ["H", "2i", 0.1139, 0.3169, 0.8573], ["H", "2i", 0.2273, 0.1496, 0.3964], ["H", "2i", 0.2872, 0.1903, 0.5663], ["H", "2i", 0.4323, 0.8471, 0.8913], ["H", "2i", 0.4729, 0.0291, 0.8625], ["H", "2i", 0.459, 0.6239, 0.092], ["H", "2i", 0.5077, 0.165, 0.3732]], "relaxed_in": "r²SCAN+rVV10", "starting_structure": "a measured one from the Crystallography Open Database"}, "ground_state": {"method": "r²SCAN+rVV10", "program": "dft", "energy_above_hull_meV_per_atom": 149, "magnetic_order": "none"}, "notes_on_the_results": {"notes": ["Without the coupling, neither edge is a threefold level that lies clear of the other bands, so no split-off energy is given.", "The remaining notes are on the crystal's structure and ground state.", "Its volume ends 5% smaller than in the measured structure from which it began. The calculation leaves out thermal and zero-point expansion."]}, "run_times": {"this_property": ["r²SCAN single point, 2 runs (51 atoms): 10 s (24 k-points) and 20 s (90 k-points) on 16 vCPUs (AMD EPYC).", "r²SCAN single point with band energies, 2 runs (51 atoms, 24 k-points): 9 s (bands at 45 k-points) and 29 s (bands at 116 k-points) on 16 vCPUs (AMD EPYC).", "r²SCAN+SOC single point with band energies (51 atoms, 24 k-points, with a search for the band edges over many further k-points): 26 s on 16 vCPUs (AMD EPYC).", "Together these used 25 vCPU-minutes."]}}